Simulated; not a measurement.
{"formula": "Ca5P8", "space_group": "C2/m", "property": "surface energy and band edges", "of": {"face": "(1 3 1)", "termination": "P, with P at 0.42 Å and Ca5P4 at 0.62 Å beneath it as cut"}, "method": {"name": "r²SCAN on a slab, with HSE06 for the band edges that are marked so", "program": "dft", "known_error": "In our tests on ten faces, ionisation energies were on average 0.4 eV off in HSE06 and 0.8 in r²SCAN, and up to 1.1 and 1.7 too low (MgO), and seven faces' affinities 0.3 and 0.4 eV off on average, and up to 0.9 and 1.2; the surface energy is untested."}, "notes": ["The band edges are the crystal's own, and leave out the face's states in the gap.", "The cut breaks 9.9 Ca–P (2.87 to 3.03 Å) and 2.0 P–P (2.17 Å) bonds per nm², for the two new faces together.", "The slab is bare and stoichiometric. A learned potential (PET-OMat) chose its cut and starting positions, from which r²SCAN relaxed it, with its middle held. A reconstruction may have been missed.", "The remaining notes are on the crystal's structure and ground state.", "The gap in r²SCAN is typically 20 to 30% too narrow, by our tests."], "values": {"surface_energy_J_per_m2": 0.65, "ionisation_energy_eV": 4.42, "electron_affinity_eV": 3.0, "ionisation_energy_hse06_eV": 4.69, "electron_affinity_hse06_eV": 2.81, "gap_at_face_eV": 1.07, "empty_surface_states_below_conduction_bottom_eV": 0.34, "tensile_surface_stress_averaged_over_directions_N_per_m": 0.6, "outer_atoms_move_out_from_slab_middle_A": {"P": -0.62}}, "structure": {"cell": {"a": 6.911, "b": 11.901, "c": 7.487, "beta": 108.2}, "sites": [["Ca", "2a", 0, 0, 0], ["Ca", "4g", 0, 0.325, 0], ["Ca", "4h", 0, 0.1654, 0.5], ["P", "4i", 0.2784, 0, 0.7422], ["P", "4i", 0.4475, 0, 0.3366], ["P", "8j", 0.2315, 0.3476, 0.7401]], "relaxed_in": "r²SCAN", "starting_structure": "a calculated one from the Materials Project", "slab": {"atoms": 78, "thickness_A": 17.3, "surface_cell": {"a": 9.34, "b": 11.67, "gamma": 68.3}}}, "ground_state": {"method": "r²SCAN", "program": "dft", "energy_above_hull_meV_per_atom": 0, "magnetic_order": "none"}, "run_times": {"this_property": ["The learned potential PET-OMat, first guess at the structure, which DFT may not use (13 atoms): 8 s on 4 vCPUs (AMD EPYC).", "The learned potential PET-OMat, screening and relaxations of candidate slabs, 3 runs (at most 128 atoms): from 35 s (1 face) to 7.2 min (15 faces) on 16 vCPUs, summing to 10 min.", "r²SCAN relaxation in a fixed cell, 5 runs (cell with vacuum): from 18 s (39 atoms, 9 k-points, 4 steps) to 59 s (78 atoms, 6 k-points, 5 steps) on 16 vCPUs (AMD EPYC), summing to 3.3 min.", "r²SCAN relaxation in a fixed cell (52 atoms, 4 k-points, cell with vacuum, 8 steps): 4 s on one H100 GPU.", "r²SCAN single point, 2 runs (52 atoms, cell with vacuum): 3 s (9 k-points) and 3 s (12 k-points) on one H100 GPU.", "r²SCAN single point, 5 runs: from 12 s (13 atoms, 144 k-points) to 27 s (13 atoms, 108 k-points) on 4 vCPUs, summing to 1.7 min.", "r²SCAN single point, 5 runs (cell with vacuum): from 18 s (52 atoms, 4 k-points) to 46 s (78 atoms, 9 k-points) on 16 vCPUs (AMD EPYC), summing to 2.4 min.", "r²SCAN single point with band energies, 3 runs (cell with vacuum): from 37 s (39 atoms, 9 k-points, bands at 20 k-points) to 99 s (78 atoms, 12 k-points, bands at 14 k-points) on 16 vCPUs (AMD EPYC), summing to 3.6 min.", "r²SCAN single point with band energies, 2 runs (13 atoms, bands at 1 k-point): 9 s (3×3×3 k-mesh) and 14 s (63 k-points) on 4 vCPUs (AMD EPYC).", "HSE06 single point with band energies (13 atoms, 63 k-points, bands at 5 k-points): 35 s on 16 vCPUs (AMD EPYC).", "HSE06 single point, 3 runs (4 k-points, cell with vacuum): from 2.5 min (26 atoms) to 81 min (52 atoms) on 16 vCPUs (AMD EPYC), summing to 2.4 h.", "Together these used 43 vCPU-hours and 10 s of an H100.", "These runs were for 3 cuts of its faces together."]}}